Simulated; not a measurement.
{"formula": "Rh2Si", "space_group": "Pnma", "property": "relaxed structure and ground state", "method": {"name": "optB86b-vdW", "program": "VASP 6.6.1", "in_general": "The crystal is relaxed with density functional theory in VASP, a plane-wave PAW code, using optB86b-vdW, a nonlocal van der Waals functional, with spin. DFT starts from a learned potential's guess (PET-MAD or PET-OMat) where that lies near the starting structure, and from the starting structure too where the guess goes far. A few collinear magnetic orders are tried wherever a moment survives, and the relaxation keeps the starting symmetry unless such an order lowers it. All this is at 0 K, for perfectly ordered crystals, without zero-point energy, spin–orbit coupling or a Hubbard U. VASP gives the energies, forces and stresses, and our own optimiser moves the atoms and the cell, with the stress corrected for the finite cutoff."}, "values": {"volume_Å3_per_atom": 13.23, "density_g_per_cm3": 9.78, "formation_energy_eV_per_atom": -0.7, "band_gap_eV": 0.0, "magnetic_order": "none"}, "structure": {"cell": {"a": 5.425, "b": 3.946, "c": 7.417}, "sites": [["Rh", "4c", 0.0263, 0.25, 0.1985], ["Rh", "4c", 0.1598, 0.25, 0.5703], ["Si", "4c", 0.2192, 0.25, 0.895]], "relaxed_in": "optB86b-vdW", "starting_structure": "a calculated one from the Materials Project", "before_relaxation": {"space_group": "Pnma", "cell": {"a": 5.457, "b": 3.926, "c": 7.376}, "sites": [["Rh", "4c", 0.027, 0.25, 0.1964], ["Rh", "4c", 0.159, 0.25, 0.5699], ["Si", "4c", 0.2232, 0.25, 0.8937]]}}, "notes_on_the_results": {"notes": ["Relaxed Rh₂Si: space group Pnma, 12 atoms in the primitive cell, 13.23 Å³ per atom, 9.78 g/cm³", "Neighbours: Rh1 has 5 Si (3 at 2.48 and 2 at 2.81 Å) and 8 Rh at 2.77 to 2.85 Å. Rh2 has 5 Si (4 at 2.40 to 2.45 and 1 at 3.05 Å) and 8 Rh at 2.77 to 2.85 Å. Si has 10 Rh (7 at 2.40 to 2.48 and 3 at 2.81 to 3.05 Å). The shortest Si–Si distance is 3.46 Å.", "Formation energy: −0.700 eV per atom, from fcc Rh (space group Fm-3m) and Si (space group Fd-3m).", "Magnetism: no moments. No lower state came from starting with parallel or opposed spins.", "Band gap (optB86b-vdW): none, so it is a metal. The density of states at the Fermi level, averaged over about 0.1 eV, is 0.80 per eV per atom."]}, "run_times": {"this_calculation": ["VASP, optB86b-vdW single point, 9 runs (12 atoms): from 88 s (144 k-points, light settings) to 2.7 min (144 k-points, spin-polarised, light settings) on 16 vCPUs, summing to 21 min.", "The learned potential PET-OMat, finite-difference Hessian to precondition DFT's relaxation (12 atoms): 7 s on 4 vCPUs (Intel Xeon).", "VASP, optB86b-vdW relaxation (12 atoms, 120 k-points, 6 steps): 9.4 min on 16 vCPUs (AMD EPYC).", "VASP, optB86b-vdW single point with band energies (12 atoms, 280 k-points, bands at 150 k-points): 4.8 min on 16 vCPUs (AMD EPYC).", "Together these used 9.3 vCPU-hours."]}}